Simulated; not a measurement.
{"series": "Exchange of hydroxide, oxide or water for C₂H₅NO₂, to give W(VI) with 1 × glycinate, at a net charge of q", "what_changes": "the net charge q, by protons", "about": "These values are gathered from the members' own records, and the series may have further members that aren't given here. A pair of members is compared in the methods that have both. The methods disagree on it if two put it in opposite orders, each by more than any stated margin, and it's otherwise too close to tell if one is within that margin. Signs are counted likewise. A percentage is null where the mean size is within the margin. Agreement between methods doesn't show that they're right.", "quantities": [{"quantity": "log₁₀ K of exchange, with 12 outer waters", "methods_and_checks": ["Single points in def2-TZVPD and SMD water, with any CCSD(T) in a local approximation (DLPNO) and near its basis limit, on B3LYP-D4's structures and vibrations of the lowest forms that a learned potential proposed, at 25 °C. Any CCSD(T) has ωB97M-V's outer waters. All methods share their arrangements, which scatter by about 6 kJ/mol a solute, so small differences between members may be chance. We found too few measured constants of this sort to check it. As a rough guide, this is the check of our binding constants. Against 553 binding constants that were measured, or follow from measured constants, ωB97M-V's values with 12 outer waters were 2.5 powers of ten off on average (50% of their mean size), with a mean error of +1.8.", "The local approximation can err more for a metal's oxo ions than for other species. On seven such reactions it was within 0.04 eV of canonical CCSD(T) for four, and off by 1.0, 2.2 and 2.3 powers of ten for the rest, the last being for HMnO₄'s pKa with no outer waters, which it puts at −2.0 against the canonical −4.3 (about 50% off)."], "members": [{"member": "q = 0", "note": "[WO₂(OH)₂(H₂O)₂] + C₂H₅NO₂ ⇌ [WO₂(C₂H₄NO₂)(OH)(H₂O)] + 2 H₂O.", "ωB97M-V": 1.8, "PBE0-D3(BJ)": 2.1, "r²SCAN-D4": 0.2, "CCSD(T)": 2.8}, {"member": "q = −1", "note": "[WO₃(OH)]⁻ + C₂H₅NO₂ ⇌ [WO₂(C₂H₄NO₂)(OH)₂]⁻.", "ωB97M-V": 4.4, "PBE0-D3(BJ)": 0.4, "r²SCAN-D4": 2.2, "CCSD(T)": 3.1}, {"member": "q = −2", "note": "[WO₄]²⁻ + C₂H₅NO₂ ⇌ [WO₃(C₂H₄NO₂)(OH)]²⁻.", "ωB97M-V": -0.2, "PBE0-D3(BJ)": -3.3, "r²SCAN-D4": -1.4, "CCSD(T)": -0.6}], "agreement": {"margin": 0.5, "all methods": {"on_each_member's_sign": {"agree": 0, "disagree": 0, "too_close_to_tell": 3}, "on_each_pair's_order": {"agree": 2, "disagree": 1}}, "PBE0-D3(BJ) against ωB97M-V": {"on_each_member's_sign": {"agree": 1, "disagree": 0, "too_close_to_tell": 2}, "on_each_pair's_order": {"agree": 2, "disagree": 1}, "mean_difference": -2.27, "mean_absolute_difference_as_percent_of_the_mean_size": 115.6, "mean_absolute_difference_in_changes_between_members_as_percent_of_their_mean_size": 93.5}, "r²SCAN-D4 against ωB97M-V": {"on_each_member's_sign": {"agree": 1, "disagree": 0, "too_close_to_tell": 2}, "on_each_pair's_order": {"agree": 3, "disagree": 0}, "mean_difference": -1.67, "mean_absolute_difference_as_percent_of_the_mean_size": 78.1, "mean_absolute_difference_in_changes_between_members_as_percent_of_their_mean_size": 21.7}, "CCSD(T) against ωB97M-V": {"on_each_member's_sign": {"agree": 2, "disagree": 0, "too_close_to_tell": 1}, "on_each_pair's_order": {"agree": 2, "disagree": 0, "too_close_to_tell": 1}, "mean_difference": -0.233, "mean_absolute_difference_as_percent_of_the_mean_size": 42.2, "mean_absolute_difference_in_changes_between_members_as_percent_of_their_mean_size": 50.0}}}, {"quantity": "log₁₀ K of exchange, with no outer waters", "methods_and_checks": ["Single points in def2-TZVPD and SMD water, with any CCSD(T) in a local approximation (DLPNO) and near its basis limit, on B3LYP-D4's structures and vibrations of the lowest forms that a learned potential proposed, at 25 °C. Each species' form was chosen by ωB97M-V, allowing for outer waters, and so needn't be its lowest without them, or in another method. We found too few measured constants of this sort to check it. As a rough guide, this is the check of our binding constants. Against 553 binding constants that were measured, or follow from measured constants, ωB97M-V's values with no outer waters were 9.3 powers of ten off on average (185% of their mean size), with a mean error of +9.3.", "The local approximation can err more for a metal's oxo ions than for other species. On seven such reactions it was within 0.04 eV of canonical CCSD(T) for four, and off by 1.0, 2.2 and 2.3 powers of ten for the rest, the last being for HMnO₄'s pKa with no outer waters, which it puts at −2.0 against the canonical −4.3 (about 50% off)."], "members": [{"member": "q = 0", "note": "[WO₂(OH)₂(H₂O)₂] + C₂H₅NO₂ ⇌ [WO₂(C₂H₄NO₂)(OH)(H₂O)] + 2 H₂O.", "ωB97M-V": 4.3, "PBE0-D3(BJ)": 4.5, "r²SCAN-D4": 2.7, "LC-ωPBE-D3(BJ)": 5.1, "CCSD(T)": 5.3}, {"member": "q = −1", "note": "[WO₃(OH)]⁻ + C₂H₅NO₂ ⇌ [WO₂(C₂H₄NO₂)(OH)₂]⁻.", "ωB97M-V": 3.3, "PBE0-D3(BJ)": 1.7, "r²SCAN-D4": 2.5, "LC-ωPBE-D3(BJ)": 3.5, "CCSD(T)": 2.0}, {"member": "q = −2", "note": "[WO₄]²⁻ + C₂H₅NO₂ ⇌ [WO₃(C₂H₄NO₂)(OH)]²⁻.", "ωB97M-V": -0.5, "PBE0-D3(BJ)": -2.2, "r²SCAN-D4": -1.1, "LC-ωPBE-D3(BJ)": -0.8, "CCSD(T)": -0.9}], "agreement": {"margin": 0.5, "all methods": {"on_each_member's_sign": {"agree": 2, "disagree": 0, "too_close_to_tell": 1}, "on_each_pair's_order": {"agree": 2, "disagree": 0, "too_close_to_tell": 1}}, "PBE0-D3(BJ) against ωB97M-V": {"on_each_member's_sign": {"agree": 2, "disagree": 0, "too_close_to_tell": 1}, "on_each_pair's_order": {"agree": 3, "disagree": 0}, "mean_difference": -1.03, "mean_absolute_difference_as_percent_of_the_mean_size": 43.2, "mean_absolute_difference_in_changes_between_members_as_percent_of_their_mean_size": 39.6}, "r²SCAN-D4 against ωB97M-V": {"on_each_member's_sign": {"agree": 2, "disagree": 0, "too_close_to_tell": 1}, "on_each_pair's_order": {"agree": 2, "disagree": 0, "too_close_to_tell": 1}, "mean_difference": -1.0, "mean_absolute_difference_as_percent_of_the_mean_size": 37.0, "mean_absolute_difference_in_changes_between_members_as_percent_of_their_mean_size": 20.8}, "LC-ωPBE-D3(BJ) against ωB97M-V": {"on_each_member's_sign": {"agree": 2, "disagree": 0, "too_close_to_tell": 1}, "on_each_pair's_order": {"agree": 3, "disagree": 0}, "mean_difference": 0.233, "mean_absolute_difference_as_percent_of_the_mean_size": 16.0, "mean_absolute_difference_in_changes_between_members_as_percent_of_their_mean_size": 22.9}, "CCSD(T) against ωB97M-V": {"on_each_member's_sign": {"agree": 2, "disagree": 0, "too_close_to_tell": 1}, "on_each_pair's_order": {"agree": 3, "disagree": 0}, "mean_difference": -0.233, "mean_absolute_difference_as_percent_of_the_mean_size": 33.3, "mean_absolute_difference_in_changes_between_members_as_percent_of_their_mean_size": 47.9}}}, {"quantity": "the product's shortest bond from the centre to that ligand, in Å", "methods_and_checks": ["B3LYP-D4 in C-PCM water, with no outer waters. Each species' form was chosen by ωB97M-V, allowing for outer waters, and so needn't be its lowest without them, or in another method."], "members": [{"member": "q = 0", "note": "In [WO₂(C₂H₄NO₂)(OH)(H₂O)].", "B3LYP-D4": 2.037}, {"member": "q = −1", "note": "In [WO₂(C₂H₄NO₂)(OH)₂]⁻.", "B3LYP-D4": 2.187}, {"member": "q = −2", "note": "In [WO₃(C₂H₄NO₂)(OH)]²⁻.", "B3LYP-D4": 2.256}]}]}